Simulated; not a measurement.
{"material": "Ga(010) on W₂B(101) (CuAl₂ structure)", "family": "metal films on borides", "design": {"metal": "Ga(010)", "substrate": "W2B(101)"}, "interface": "Ga(010) on W₂B(101) (CuAl₂ structure)", "metal_structure": "α-gallium", "model": "A clean film on a clean face, at 0 K. It is strained to a common cell with at least six of its atoms to a layer, and never to a smaller one or a multiple of that, even where the two lattices match, so it usually meets the face at many different sites. The work of adhesion is the work to part them, or twice the metal's surface energy if that is less. The contact angle follows from it by the Young–Dupré equation.", "method": "r²SCAN+rVV10 with PAW at 450 eV, in the DFT code. The learned potential PET-MAD searched for the face's reconstruction and the film's placing, and DFT relaxed the lowest that it found, with the ceramic's lower half held and the film's outer layers rigid. There is no dipole correction. Each material's crystal and surface energy, and an insulator's band edges, were calculated once beforehand, and aren't among this design's timed runs.", "check_against_measurements": {"summary": "The work of adhesion was compared with published wetting, mostly read at second hand (Samsonov 1973, Passerone 2006 and 2007, and others). Nearly all is of liquid drops, whose works were divided by 0.78, the median ratio of the liquids' measured tensions to the calculated surface energies. On 18 pairs, changes were 1.21 J/m² off, against 1.36 for predicting none. All 18 were calculated to wet fully, though 13 were measured at over 90°, perhaps on oxidised faces. Each value is then twice the metal's surface energy, whatever the substrate. With one disputed pair, Cu on TiB₂, the method is no better than predicting no change. The height is unchecked. Those pairs are all on TiB₂, ZrB₂ and HfB₂, so the other borides are unchecked, as are films of Sb, Bi and compounds.", "properties": {"work of adhesion": {"bar": "missed, with an error in a change of 1.21 J/m² where at most 0.45 was allowed, and 55% of signs right where 80% were needed", "least_change_taken_as_resolved": "1.3 J/m²"}}}, "caution": "Some of these results are doubtful; see the notes after them.", "work_of_adhesion_J_per_m2": 2.64, "work_to_part_J_per_m2": 3.61, "work_to_part_before_sides_relax_J_per_m2": 4.36, "work_to_part_by_PET_MAD_J_per_m2": 3.07, "given_back_as_sides_relax_J_per_m2": {"film": 0.5, "ceramic": 0.25}, "contact_angle_degrees": 0, "metal_surface_energy_J_per_m2": 1.32, "ceramic_surface_energy_mean_of_both_faces_J_per_m2": 3.9, "first_layer_above_highest_ceramic_atom_angstrom": 1.38, "first_layer_to_nearest_ceramic_atom": {"Ga–W": {"least_angstrom": 2.55, "mean_angstrom": 2.63, "film_atoms": 8, "film_atoms_near_the_least": 8, "near_means_within_angstrom": 0.35}, "Ga–B": {"least_angstrom": 2.32, "mean_angstrom": 2.41, "film_atoms": 8, "film_atoms_near_the_least": 8, "near_means_within_angstrom": 0.35}}, "in_the_top_angstrom_of_a_cell_of_the_bare_face": "2 W and 1 B", "area_angstrom2": 81.1, "film_principal_strains": [0.0241, -0.0117], "angle_as_laid_between_film_shortest_in_plane_bond_and_face_shortest_repeat_degrees": 19.6, "k_mesh": [6, 2, 1], "crystals": ["W₂B is indexed in I4/mcm, with a = 5.551 Å, c = 4.748 Å, as DFT relaxed it. It started from the Crystallography Open Database's entry 1511333, which PET-MAD relaxed first.", "Ga is indexed in Cmce, with a = 4.461 Å, b = 7.564 Å, c = 4.491 Å, as DFT relaxed it."], "structure_relaxed_by_PET_MAD": {"cell_angstrom": [[4.587, 0.0, 0.0], [-0.328, 17.678, 0.0], [0.0, 0.0, 31.024]], "elements": ["W", "W", "W", "W", "B", "B", "B", "B", "W", "W", "W", "W", "W", "W", "W", "W", "B", "B", "B", "B", "W", "W", "W", "W", "W", "W", "W", "W", "B", "B", "B", "B", "W", "W", "W", "W", "W", "W", "W", "W", "B", "B", "B", "B", "W", "W", "W", "W", "W", "W", "W", "W", "B", "B", "B", "B", "W", "W", "W", "W", "W", "W", "W", "W", "B", "B", "B", "B", "W", "W", "W", "W", "Ga", "Ga", "Ga", "Ga", "Ga", "Ga", "Ga", "Ga", "Ga", "Ga", "Ga", "Ga", "Ga", "Ga", "Ga", "Ga", "Ga", "Ga", "Ga", "Ga", "Ga", "Ga", "Ga", "Ga", "Ga", "Ga", "Ga", "Ga", "Ga", "Ga", "Ga", "Ga", "Ga", "Ga", "Ga", "Ga", "Ga", "Ga", "Ga", "Ga", "Ga", "Ga", "Ga", "Ga", "Ga", "Ga", "Ga", "Ga"], "positions_angstrom": [[2.507, 3.834, 5.5], [1.278, 8.253, 5.5], [0.049, 12.673, 5.5], [3.408, 17.092, 5.5], [0.29, 3.282, 5.567], [3.648, 7.701, 5.567], [2.42, 12.121, 5.567], [1.191, 16.54, 5.567], [1.369, 1.168, 5.92], [0.141, 5.588, 5.92], [3.499, 10.007, 5.92], [2.27, 14.427, 5.92], [3.676, 1.873, 7.037], [2.447, 6.293, 7.037], [1.218, 10.713, 7.037], [-0.011, 15.132, 7.037], [3.623, 4.243, 7.468], [2.394, 8.662, 7.468], [1.165, 13.082, 7.468], [-0.064, 17.501, 7.468], [1.34, 3.646, 7.722], [0.112, 8.066, 7.722], [3.47, 12.485, 7.722], [2.241, 16.905, 7.722], [1.353, 1.282, 8.917], [0.125, 5.702, 8.917], [3.483, 10.122, 8.917], [2.254, 14.541, 8.917], [3.645, 0.716, 9.205], [2.416, 5.136, 9.205], [1.187, 9.555, 9.205], [-0.042, 13.975, 9.205], [3.569, 3.076, 9.494], [2.34, 7.495, 9.494], [1.111, 11.915, 9.494], [-0.118, 16.334, 9.494], [1.267, 3.675, 10.754], [0.042, 8.095, 10.742], [3.396, 12.517, 10.746], [2.162, 16.942, 10.757], [2.458, 1.603, 10.984], [1.24, 6.018, 10.973], [0.016, 10.438, 10.962], [3.361, 14.864, 10.965], [0.153, 1.074, 11.339], [3.522, 5.488, 11.326], [2.296, 9.915, 11.323], [1.054, 14.34, 11.332], [3.463, 3.112, 12.531], [2.245, 7.539, 12.51], [1.004, 11.965, 12.514], [-0.244, 16.377, 12.53], [1.13, 2.601, 12.956], [-0.079, 7.029, 12.922], [3.266, 11.458, 12.937], [2.006, 15.859, 12.949], [2.354, 0.539, 13.135], [1.155, 4.952, 13.112], [-0.066, 9.38, 13.099], [3.257, 13.802, 13.098], [0.039, 1.085, 14.41], [3.439, 5.515, 14.349], [2.219, 9.927, 14.349], [0.924, 14.319, 14.421], [0.068, 3.427, 14.479], [3.452, 7.85, 14.448], [2.234, 12.226, 14.425], [0.939, 16.676, 14.466], [2.346, 2.91, 14.951], [1.136, 7.347, 14.922], [-0.09, 11.77, 14.932], [3.201, 16.196, 14.932], [4.471, 2.562, 16.726], [3.292, 6.984, 16.634], [6.857, 11.126, 16.769], [5.314, 15.759, 16.659], [5.815, 5.02, 15.938], [4.628, 9.44, 15.969], [7.695, 13.777, 15.917], [6.673, 18.261, 16.088], [2.26, 3.53, 17.787], [1.192, 7.976, 17.82], [3.138, 13.726, 18.555], [2.897, 16.401, 17.975], [4.291, 5.188, 18.07], [3.448, 9.554, 18.403], [5.327, 13.141, 17.234], [4.89, 18.113, 17.982], [5.095, 5.701, 20.318], [5.013, 10.12, 20.318], [4.931, 14.54, 20.318], [4.849, 18.959, 20.318], [6.65, 3.491, 20.318], [6.568, 7.91, 20.318], [6.486, 12.33, 20.318], [6.404, 16.75, 20.318], [2.802, 5.701, 21.743], [2.72, 10.12, 21.743], [2.638, 14.54, 21.743], [2.556, 18.959, 21.743], [4.356, 3.491, 21.743], [4.274, 7.91, 21.743], [4.192, 12.33, 21.743], [4.11, 16.75, 21.743], [5.136, 3.491, 24.1], [5.054, 7.91, 24.1], [4.972, 12.33, 24.1], [4.89, 16.75, 24.1], [6.609, 5.701, 24.1], [6.527, 10.12, 24.1], [6.445, 14.54, 24.1], [6.363, 18.959, 24.1], [2.843, 3.491, 25.524], [2.761, 7.91, 25.524], [2.679, 12.33, 25.524], [2.597, 16.75, 25.524], [4.315, 5.701, 25.524], [4.233, 10.12, 25.524], [4.151, 14.54, 25.524], [4.069, 18.959, 25.524]]}, "structure_relaxed_by_DFT": {"cell_angstrom": [[4.587, 0.0, 0.0], [-0.328, 17.678, 0.0], [0.0, 0.0, 31.024]], "elements": ["W", "W", "W", "W", "B", "B", "B", "B", "W", "W", "W", "W", "W", "W", "W", "W", "B", "B", "B", "B", "W", "W", "W", "W", "W", "W", "W", "W", "B", "B", "B", "B", "W", "W", "W", "W", "W", "W", "W", "W", "B", "B", "B", "B", "W", "W", "W", "W", "W", "W", "W", "W", "B", "B", "B", "B", "W", "W", "W", "W", "W", "W", "W", "W", "B", "B", "B", "B", "W", "W", "W", "W", "Ga", "Ga", "Ga", "Ga", "Ga", "Ga", "Ga", "Ga", "Ga", "Ga", "Ga", "Ga", "Ga", "Ga", "Ga", "Ga", "Ga", "Ga", "Ga", "Ga", "Ga", "Ga", "Ga", "Ga", "Ga", "Ga", "Ga", "Ga", "Ga", "Ga", "Ga", "Ga", "Ga", "Ga", "Ga", "Ga", "Ga", "Ga", "Ga", "Ga", "Ga", "Ga", "Ga", "Ga", "Ga", "Ga", "Ga", "Ga"], "positions_angstrom": [[2.507, 3.834, 5.5], [1.278, 8.253, 5.5], [0.049, 12.673, 5.5], [3.408, 17.092, 5.5], [0.29, 3.282, 5.567], [3.648, 7.701, 5.567], [2.42, 12.121, 5.567], [1.191, 16.54, 5.567], [1.369, 1.168, 5.92], [0.141, 5.588, 5.92], [3.499, 10.007, 5.92], [2.27, 14.427, 5.92], [3.676, 1.873, 7.037], [2.447, 6.293, 7.037], [1.218, 10.713, 7.037], [-0.011, 15.132, 7.037], [3.623, 4.243, 7.468], [2.394, 8.662, 7.468], [1.165, 13.082, 7.468], [-0.064, 17.501, 7.468], [1.34, 3.646, 7.722], [0.112, 8.066, 7.722], [3.47, 12.485, 7.722], [2.241, 16.905, 7.722], [1.353, 1.282, 8.917], [0.125, 5.702, 8.917], [3.483, 10.122, 8.917], [2.254, 14.541, 8.917], [3.645, 0.716, 9.205], [2.416, 5.136, 9.205], [1.187, 9.555, 9.205], [-0.042, 13.975, 9.205], [3.569, 3.076, 9.494], [2.34, 7.495, 9.494], [1.111, 11.915, 9.494], [-0.118, 16.334, 9.494], [1.266, 3.688, 10.754], [0.036, 8.107, 10.74], [3.391, 12.534, 10.739], [2.165, 16.955, 10.752], [2.458, 1.61, 10.968], [1.228, 6.026, 10.96], [-0.006, 10.45, 10.954], [3.356, 14.872, 10.958], [0.147, 1.1, 11.327], [3.506, 5.513, 11.319], [2.271, 9.938, 11.311], [1.043, 14.365, 11.315], [3.462, 3.128, 12.511], [2.234, 7.546, 12.493], [0.992, 11.979, 12.484], [-0.233, 16.389, 12.502], [1.124, 2.626, 12.947], [-0.096, 7.05, 12.915], [3.256, 11.474, 12.914], [2.012, 15.884, 12.932], [2.37, 0.564, 13.109], [1.158, 4.983, 13.098], [-0.085, 9.402, 13.074], [3.261, 13.821, 13.076], [0.058, 1.083, 14.41], [3.438, 5.534, 14.376], [2.19, 9.941, 14.331], [0.941, 14.339, 14.404], [0.059, 3.44, 14.463], [3.421, 7.872, 14.446], [2.211, 12.245, 14.406], [0.949, 16.681, 14.461], [2.351, 2.944, 14.91], [1.119, 7.386, 14.895], [-0.093, 11.779, 14.886], [3.225, 16.2, 14.887], [4.495, 2.649, 16.638], [3.159, 7.118, 16.627], [6.727, 11.14, 16.713], [5.291, 15.775, 16.644], [5.79, 5.038, 15.921], [4.539, 9.456, 15.926], [7.735, 13.805, 15.892], [6.667, 18.282, 15.989], [2.273, 3.445, 17.704], [0.922, 7.851, 17.794], [3.122, 13.908, 18.528], [2.82, 16.517, 17.834], [4.207, 5.274, 17.963], [3.307, 9.665, 18.418], [5.34, 13.185, 17.177], [4.792, 18.188, 17.848], [5.141, 5.764, 20.234], [5.059, 10.184, 20.234], [4.977, 14.603, 20.234], [4.895, 19.023, 20.234], [6.696, 3.554, 20.234], [6.614, 7.974, 20.234], [6.532, 12.394, 20.234], [6.45, 16.813, 20.234], [2.847, 5.764, 21.659], [2.765, 10.184, 21.659], [2.683, 14.603, 21.659], [2.601, 19.023, 21.659], [4.402, 3.554, 21.659], [4.32, 7.974, 21.659], [4.238, 12.394, 21.659], [4.156, 16.813, 21.659], [5.182, 3.554, 24.016], [5.1, 7.974, 24.016], [5.018, 12.394, 24.016], [4.936, 16.813, 24.016], [6.655, 5.764, 24.016], [6.573, 10.184, 24.016], [6.491, 14.603, 24.016], [6.409, 19.023, 24.016], [2.888, 3.554, 25.44], [2.806, 7.974, 25.44], [2.724, 12.394, 25.44], [2.642, 16.813, 25.44], [4.361, 5.764, 25.44], [4.279, 10.184, 25.44], [4.197, 14.603, 25.44], [4.115, 19.023, 25.44]]}, "work_of_adhesion_is_capped": "The calculated work to part is larger than the metal's own work of cohesion, so the work of adhesion is the latter. The work to part is the interface's, and a margin of under about 0.1 J/m² doesn't settle which would break first.", "notes_on_the_results": {"warnings": ["The first layer's atoms have moved sideways against one another by 1.3 Å in rms, so that layer has turned or rearranged under the rest of the film, and the results are for that structure. In PET-MAD this placing takes 3.07 J/m² to part, against a median of 2.92 for all 16.", "Ga(010) is a costly face of α-Ga (1.32 J/m², against 0.75 for (100) by the same method), so it overstates how strongly gallium can hold."]}, "run_times": ["search of a film's placings with PET-MAD (120 atoms): 122 s on 16 vCPUs (Intel Xeon).", "r²SCAN+rVV10 relaxation of a slab, 6 runs (48 to 120 atoms): 102 to 1,763 s each on 16 vCPUs (AMD EPYC)."]}